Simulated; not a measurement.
{"formula": "LaCu4As3", "space_group": "P4/mmm", "property": "relaxed structure and formation energy", "method": {"name": "r²SCAN", "program": "dft", "known_error": "On compounds other than oxides and halides in our tests, it missed measured formation enthalpies by 0.06 eV per atom and volumes by 1.6% on average. Its competing phases and elements may have used any of our builds. Put on one zero, their energies agreed within 0.13 meV per atom in nine of ten, but about one magnetic run in fifty ended in another state."}, "notes": ["A learned potential took the relaxation's first steps, and DFT finished it. No distortion of lower symmetry was looked for, except any that an order of spins or orbitals brings, so the crystal may be unstable against one.", "The hull is built from a list of measured and predicted phases of these elements, in the same method. Most of those were relaxed by a learned potential and then loosely by DFT, which in a few left the potential's cell as it was.", "In our tests the cohesive energies of 22 transition metals missed by 0.4 eV per atom on average, and a compound carries its elements' errors in proportion.", "The states at the Fermi level are averaged over about 0.1 eV.", "A label such as As1 counts that element's sites, in the structure's order.", "The formation energy is relative to double hcp La, fcc Cu and black As (not its usual form)."], "structure": {"cell": {"a": 4.004, "c": 8.695}, "sites": [["La", "1a", 0, 0, 0], ["Cu", "4i", 0, 0.5, 0.3353], ["As", "1b", 0, 0, 0.5], ["As", "2h", 0.5, 0.5, 0.1768]], "relaxed_in": "r²SCAN", "before_relaxation": {"source": "a calculated one from the Alexandria database", "space_group": "P4/mmm", "cell": {"a": 4.05, "c": 8.637}, "sites": [["La", "1a", 0, 0, 0], ["Cu", "4i", 0, 0.5, 0.3328], ["As", "1b", 0, 0, 0.5], ["As", "2h", 0.5, 0.5, 0.1711]]}}, "values": {"formation_energy_eV_per_atom": -0.461, "energy_above_hull_meV_per_atom": 42, "cohesive_energy_eV_per_atom": 3.98, "band_gap_eV": 0.0, "states_at_fermi_level_per_eV_per_atom": 0.35, "unenhanced_sommerfeld_coefficient_mJ_per_K2_per_mol_of_atoms": 0.82, "density_g_per_cm3": 7.36, "volume_Å3_per_atom": 17.42, "magnetic_order": "none", "dimensions_of_bonding": 3, "is_polar": false, "nearest_neighbours_Å": {"Cu–As": 2.43, "La–As": 3.22}, "neighbours": {"La": "8 As at 3.22 Å, 8 Cu at 3.54 Å and 4 La at 4.00 Å [distorted LaAs₈ cube]", "Cu": "4 As (2 at 2.43 and 2 at 2.46 Å), 5 Cu (4 at 2.83 and 1 at 2.86 Å) and 2 La at 3.54 Å [CuAs₄ tetrahedron]", "As1": "8 Cu at 2.46 Å", "As2": "4 Cu at 2.43 Å and 4 La at 3.22 Å"}, "lowest_mixture_of_other_formulas": [{"formula": "LaCu2As2", "space_group": "Pnma", "share_of_atoms": 0.625, "formation_energy_eV_per_atom": -0.802, "structure_is_by_analogy": true}, {"formula": "Cu", "share_of_atoms": 0.237}, {"formula": "CuAs10", "space_group": "P-1", "share_of_atoms": 0.138, "formation_energy_eV_per_atom": -0.011, "structure_is_by_analogy": true}], "energy_above_that_mixture_meV_per_atom": 42}, "notes_on_the_results": {"notes": ["Through its 8 As, La shares faces with 4 La, edges with 4 La and 8 Cu, and corners with 16 Cu. Through its 4 As, Cu shares edges with 2 La and 5 Cu, and corners with 4 La and 10 Cu (Cu–As–Cu 109 to 180°).", "Another structure of this formula, one built by analogy with a form of LaCu₄P₃, in space group P4/nmm, lies 2 meV per atom below the crystal, which counts as a tie, and its volume is about 2% smaller.", "No lower state came from starting with parallel spins."]}, "run_times": {"relaxation_and_ground_state": ["The learned potential PET-MAD, first guess at the structure, which DFT may not use (8 atoms): 13 s on 4 vCPUs (AMD EPYC).", "r²SCAN single point, 5 runs (8 atoms): from 9 s (256 k-points, light settings) to 20 s (648 k-points) on 4 vCPUs (AMD EPYC), summing to 67 s.", "r²SCAN relaxation (8 atoms, 294 k-points, 4 steps): 21 s on 4 vCPUs (AMD EPYC).", "r²SCAN relaxation (8 atoms, 648 k-points, 4 steps): 12 s on 16 vCPUs (AMD EPYC).", "r²SCAN single point with band energies (8 atoms, 294 k-points, bands at 160 k-points): 19 s on 4 vCPUs (AMD EPYC).", "Together these used 11 vCPU-minutes."]}}